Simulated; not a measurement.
{"formula": "PtTe", "space_group": "R-3m", "property": "sound speeds, the Debye temperature, and rough estimates of the thermal conductivity", "method": {"name": "Christoffel's equation for sound, starting from the crystal as relaxed in BLYP", "program": "dft", "run_in": "BLYP", "by_quantity": ["Debye temperature, longitudinal speed of sound, transverse speed of sound: BLYP, from the elastic constants"], "in_general": "The elastic constants, from strained cells in the ground state's own method, give the speeds and the Debye temperature. Cahill's model gives the conductivity of a glass, and Slack's formula a rough one for the crystal, with no scattering calculated and the anharmonicity guessed from Poisson's ratio. In our test on 51 measured crystals, with r²SCAN's elastic constants, Slack's was typically off by a factor of 2.6, either way. The ground state's own program gives the stresses. Our own scripts fit the elastic constants to them, and apply the published formulas.", "caveats": ["BLYP has no long-range dispersion forces, so any speed that rests on contacts between neutral layers, chains or molecules is unsure."]}, "notes": ["BLYP has no long-range dispersion forces, so any speed that rests on contacts between neutral layers, chains or molecules is unsure."], "caution": "Some of these results are doubtful; see the notes after them.", "values": {"longitudinal_sound_speed_of_a_polycrystal_in_km/s": 2.13, "shear_sound_speed_of_a_polycrystal_in_km/s": 1.15, "Debye_mean_of_the_sound_speeds_in_km/s": 1.13, "highest_sound_speed_in_any_direction_in_km/s": 3.09, "lowest_sound_speed_in_any_direction_in_km/s": 0.75, "acoustic_impedance_of_a_polycrystal_in_MRayl": 21.2, "Debye_temperature_from_the_elastic_constants_in_K": 112, "least_lattice_thermal_conductivity_at_300_K_by_Cahill's_model_in_W/(m_K)": 0.27, "lattice_thermal_conductivity_at_300_K_by_Slack's_formula_in_W/(m_K)": null}, "structure": {"cell": {"a": 4.075, "c": 22.461}, "sites": [["Pt", "6c", 0, 0, 0.132], ["Te", "6c", 0, 0, 0.4091]], "relaxed_in": "BLYP", "starting_structure": "a measured one from the Crystallography Open Database"}, "notes_on_the_results": {"notes": ["Sound, from the elastic constants by the DFT code's BLYP: in a polycrystal 2.13 km/s lengthwise and 1.15 in shear, from a bulk modulus of 27.8 GPa, a shear modulus of 13.1 GPa and a density of 9.95 g/cm³. Its acoustic impedance is 21.2 MRayl.", "The three waves' speeds in km/s are 3.08, 1.63 and 0.75 along a; 1.35, 0.78 and 0.78 along c. Over all directions they range from 0.75 to 3.09.", "Debye temperature: 112 K, from a mean speed of 1.13 km/s, which is over the single crystal's directions and weights the slowest waves most.", "Cahill's model gives 0.27 W/(m K) at 300 K for the conductivity that its lattice would have as a glass, which is roughly the least that it could have.", "In BLYP it is a metal, whose electrons carry and scatter heat, so Slack's estimate is left out.", "A strain moves atoms by up to 0.07 Å, so a constant may depend on the strain's size."]}, "run_times": {"this_calculation": ["BLYP relaxation in a fixed cell for the elastic constants, 5 runs (4 atoms, 18×18×18 k-mesh): from 19 s (3 steps) to 1.7 min (6 steps) on 16 vCPUs (AMD EPYC), summing to 5.7 min.", "BLYP single point for the elastic constants (4 atoms, 18×18×18 k-mesh): 23 s on 4 vCPUs (AMD EPYC).", "Together these used 93 vCPU-minutes."]}}